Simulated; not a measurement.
{"reaction": "TaCl5 → TaCl4 + Cl", "what": "Loss of Cl from tantalum pentachloride as a radical, in the gas", "about": "Each species is calculated as one uncharged molecule in vacuum, in its lowest form found, whatever its form in a real solid, liquid or vapour. Molecules are chosen to fill series, and some have never been made.", "series": ["Loss of Cl from MCl5 as a radical, in the gas", "Loss of X from TaCl4X as a radical, in the gas", "Loss of X from TaX5 as a radical, in the gas", "Loss of Cl from TaCl4Z as a radical, in the gas", "Loss of Cl from TaClZ4 as a radical, in the gas", "Loss of Cl from TaClₙ(OH)₅₋ₙ as a radical, in the gas", "Loss of Cl from TaClₙF₅₋ₙ as a radical, in the gas", "Loss of Cl from TaClₙ(NH2)₅₋ₙ as a radical, in the gas", "Loss of Cl from TaClₙ(NMe2)₅₋ₙ as a radical, in the gas", "Loss of Cl from TaClₙ(OiPr)₅₋ₙ as a radical, in the gas", "Loss of Cl from TaClₙ as a radical, in the gas"], "method": {"program": "The DFT code, in Gaussian basis sets, with all electrons and scalar relativity (X2C).", "structures": "Shapes, conformers and spins were searched with the learned potential OrbMol-v2. The lowest few of each spin were then relaxed in PBE0-D3(BJ), which also gave the harmonic vibrations. That used x2c-TZVPPall on C and H, and the energies' basis on other atoms.", "energies": "Single points on those structures, each with a search for lower electronic states, in x2c-TZVPPall (quadruple zeta from K on) with added diffuse functions, and with no counterpoise correction. Open shells are unrestricted, and so is a singlet where that lowers it. Each species has the spin that is lowest in ωB97M-V, which is the main method. ωB97M(2) is a double hybrid. Its second-order term can fail badly for a partly filled d shell, above all in the first row.", "CCSD(T)": "On restricted Hartree–Fock orbitals, in x2c-TZVPPall, plus MP2's change on going to x2c-QZVPPall with added diffuse functions. Hf to Hg instead have cc-pwCVTZ-PP and cc-pwCVQZ-PP, with core potentials. The valence is correlated, with any shells just under it, and the rest is frozen. It isn't extrapolated to a complete basis.", "thermal_terms": "An ideal gas at 1 bar, of rigid rotors with PBE0-D3(BJ)'s unscaled harmonic vibrations. The entropy of modes under about 100 cm⁻¹ is damped by Grimme's formula. Only one conformer counts, so entropies and free energies of floppy molecules are rough. All the methods share these terms, and the spin–orbit shift.", "charges_and_bond_orders": "Intrinsic charges and spin populations come from the DFT code's own form of intrinsic atomic orbitals, and bond orders are Wiberg–Mayer indices in similar orbitals.", "spin_orbit_coupling": "Its shift is that of self-consistent two-component PBE0, in a triple-zeta basis with spin–orbit core potentials on heavy atoms. A light degenerate radical has its first-order lowering instead, and a free F, Cl or Br atom has its hydride's shift plus that lowering (an atom's from the DFT code's built-in PBE atom)."}, "check_against_measurements": "On 30 measured transition metals' bond enthalpies (nearly all to F, Cl or methyl, and none of them to Zr or Hf), ωB97M-V is off by a mean of 18 kJ/mol (4.8%), and passes the marks that were set beforehand. Its changes between like molecules are 23% off, and 47 of the 49 clear ones have the right sign. The other methods' mean errors are PBE0-D3(BJ) 3.7%, r²SCAN-D4 6.2%, ωB97M(2) 5.3%, CCSD(T) 3.8% on 25. CCSD(T)'s leaves out 1 case with a free Cu atom or opposed spins, withheld by a rule made after this check showed that such values can be far off.", "check_of_the_search": "Of 139 random reactions that were searched again, with 2.5 times the effort and other random starts, 0 of 263 species and 2 of 32 saddles came out over 4 kJ/mol lower. The largest fall in a barrier was 41 kJ/mol (13%). The reaction enthalpies moved by a mean of 0.1 kJ/mol (0.04%). That leaves out 1 whose repeat hadn't ended.", "products_less_reactants": {"enthalpy_at_298_K_kJ_per_mol": {"ωB97M-V": 341.2, "PBE0-D3(BJ)": 352.0, "r²SCAN-D4": 364.2, "ωB97M(2)": 351.8, "CCSD(T)": 346.9}, "agreement": "The 5 values agree on its sign. They span 23 kJ/mol, or 7% of ωB97M-V's.", "its_parts_kJ_per_mol": {"ωB97M-V electronic energy": 349.7, "spin–orbit shift": -6.4, "PBE0-D3(BJ) zero-point energy": -4.6, "heating to 298 K": 2.5}, "PBE0-D3(BJ)_entropy_at_298_K_J_per_mol_K": 149, "ωB97M-V_Gibbs_energy_at_1_bar_kJ_per_mol": {"298 K": 297, "500 K": 267, "700 K": 237}, "D3(BJ)_dispersion's_part_of_PBE0's_value_kJ_per_mol": 10.0}, "the_broken_bond_in_PBE0-D3(BJ)": {"ligand": "Cl", "distances_Å": {"Ta–Cl": 2.313}, "bond_order": 0.95, "relaxed_force_constant_N_per_m": 227, "ligand's_intrinsic_charge_e": -0.3, "ligand's_Bader_charge_e": -0.55, "electronic_energy_to_part_the_unrelaxed_fragments_kJ_per_mol": 439, "their_relaxation_afterwards_kJ_per_mol": {"the rest": -79, "the ligand": 0}}, "ceilings_on_the_rate": {"method": "A rough ceiling, as no path was searched: the equilibrium constant, times the rate at which the two products would rejoin if every collision of hard spheres 5 Å across did so, and at most kT/h. A barrier to rejoining, a change of spin or the need to line up makes the real rate lower, perhaps by powers of ten. It's the forward rate alone, in the high-pressure limit, so a small molecule at a reactor's pressure can be far slower, and a surface far faster. The rates aren't checked against measurements, and an error of 10 kJ/mol changes one 8-fold at 300 °C. The methods share their entropies, whose error can be tenfold too, and isn't in the spread.", "200 °C": {"log10_of_the_rate_per_s": {"ωB97M-V": -20.1, "PBE0-D3(BJ)": -21.3, "r²SCAN-D4": -22.6, "ωB97M(2)": -21.2, "CCSD(T)": -20.7}, "spread_across_methods_in_powers_of_ten": 2.5, "in_ωB97M-V": {"set_by": "the products' parting", "ΔH_kJ_per_mol": 341, "log10_of_the_prefactor_of_exp(−ΔH/RT)_per_s": 17.6}}, "300 °C": {"log10_of_the_rate_per_s": {"ωB97M-V": -13.5, "PBE0-D3(BJ)": -14.5, "r²SCAN-D4": -15.6, "ωB97M(2)": -14.5, "CCSD(T)": -14.1}, "spread_across_methods_in_powers_of_ten": 2.1, "in_ωB97M-V": {"set_by": "the products' parting", "ΔH_kJ_per_mol": 341, "log10_of_the_prefactor_of_exp(−ΔH/RT)_per_s": 17.5}}, "400 °C": {"log10_of_the_rate_per_s": {"ωB97M-V": -9.0, "PBE0-D3(BJ)": -9.8, "r²SCAN-D4": -10.7, "ωB97M(2)": -9.8, "CCSD(T)": -9.4}, "spread_across_methods_in_powers_of_ten": 1.8, "in_ωB97M-V": {"set_by": "the products' parting", "ΔH_kJ_per_mol": 341, "log10_of_the_prefactor_of_exp(−ΔH/RT)_per_s": 17.5}}}, "species": [{"species": "TaCl5", "name": "tantalum pentachloride", "formula": "Cl5Ta", "spin": "singlet", "starts_relaxed": {"by the learned potential": 16, "by DFT, until clearly higher": 3}, "in_PBE0-D3(BJ)": {"bonds_to_the_centre": [{"ligand": "Cl", "count": 3, "distances_Å": {"Ta–Cl": 2.264}, "bond_order": 1.07, "relaxed_force_constant_N_per_m": 247, "ligand's_intrinsic_charge_e": -0.23}, {"ligand": "Cl", "count": 2, "distances_Å": {"Ta–Cl": 2.313}, "bond_order": 0.95, "relaxed_force_constant_N_per_m": 227, "ligand's_intrinsic_charge_e": -0.3}], "angles_degrees": {"Cl–Ta–Cl": [90, 120, 180]}, "centre's_charge_e": {"intrinsic": 1.3, "Bader": 2.6}, "dipole_moment_D": 0.01, "highest_filled_level_eV": -9.15, "orbital_gap_eV": 5.49, "zero_point_energy_kJ_per_mol": 17.2, "entropy_at_298_K_J_per_mol_K": 399, "strongest_harmonic_infrared_bands_[cm⁻¹,km/mol]": [[140, 9], [166, 10], [371, 182], [409, 194]], "atoms_Å": "Ta 0.000 0.000 0.000; Cl -1.525 -1.192 -1.175; Cl 1.696 -1.302 -0.883; Cl 0.947 1.844 -0.910; Cl -1.696 1.304 0.880; Cl 0.581 -0.656 2.087"}}, {"species": "TaCl4", "name": "tantalum tetrachloride", "formula": "Cl4Ta", "spin": "doublet", "⟨S²⟩_in_ωB97M-V": 0.752, "starts_relaxed": {"by the learned potential": 16, "by DFT, until clearly higher": 5}, "in_PBE0-D3(BJ)": {"bonds_to_the_centre": [{"ligand": "Cl", "count": 4, "distances_Å": {"Ta–Cl": 2.266}, "bond_order": 1.06, "relaxed_force_constant_N_per_m": 278, "ligand's_intrinsic_charge_e": -0.29}], "angles_degrees": {"Cl–Ta–Cl": [103, 124]}, "centre's_charge_e": {"intrinsic": 1.15, "Bader": 2.23}, "centre's_intrinsic_spin_population": 0.91, "dipole_moment_D": 0.0, "highest_filled_level_eV": -5.84, "orbital_gap_eV": 2.72, "zero_point_energy_kJ_per_mol": 12.6, "entropy_at_298_K_J_per_mol_K": 382, "strongest_harmonic_infrared_bands_[cm⁻¹,km/mol]": [[107, 7], [392, 58], [406, 204]], "atoms_Å": "Ta 0.000 0.000 0.000; Cl 0.661 -1.938 -0.971; Cl 1.082 1.975 -0.246; Cl 0.254 -0.437 2.209; Cl -1.998 0.399 -0.992"}}, {"species": "Cl", "name": "chlorine atom", "formula": "Cl", "smiles": "[Cl]", "spin": "doublet", "⟨S²⟩_in_ωB97M-V": 0.752}], "run_times": ["search over shapes, conformers and spins, with the learned potential OrbMol-v2, 2 runs (5 to 6 atoms): 17 to 55 s each on 4 vCPUs (AMD EPYC).", "PBE0-D3(BJ) relaxations and vibrations, in the DFT code, 3 runs (1 to 6 atoms): 5 to 1,761 s each on 4 vCPUs (AMD EPYC, Intel Xeon).", "single points in four functionals, with PBE0's charges and bond orders, in the DFT code, 3 runs (1 to 6 atoms): 7 to 140 s each on 4 vCPUs (AMD EPYC, Intel Xeon).", "PBE0 single points without and with spin–orbit coupling, in the DFT code, 3 runs (2 to 6 atoms): 3 to 47 s each on 4 vCPUs (AMD EPYC).", "CCSD(T) in a triple-zeta basis, and MP2 in a quadruple-zeta one, in the DFT code, 2 runs (5 to 6 atoms): 49 to 214 s each on 16 vCPUs (AMD EPYC).", "CCSD(T) in a triple-zeta basis, and MP2 in a quadruple-zeta one, in the DFT code (1 atoms): 4 s on 4 vCPUs (AMD EPYC).", "PBE0-D3(BJ) single points of the two unrelaxed fragments, in the DFT code (5 atoms): 29 s on 4 vCPUs (AMD EPYC)."]}